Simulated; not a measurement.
{"formula": "Zr6Co5Ni", "space_group": "Immm", "property": "relaxed structure and formation energy", "method": {"name": "r²SCAN", "program": "dft", "known_error": "On magnetic metals in our tests, it missed measured formation enthalpies by 0.08 eV per atom and volumes by 2% on average. Its competing phases and elements may have used any of our builds. Put on one zero, their energies agreed within 0.13 meV per atom in nine of ten, but about one magnetic run in fifty ended in another state."}, "notes": ["A learned potential took the relaxation's first steps, and DFT finished it. No distortion of lower symmetry was looked for, except any that an order of spins or orbitals brings, so the crystal may be unstable against one.", "The hull is built from a list of measured and predicted phases of these elements, in the same method. Most of those were relaxed by a learned potential and then loosely by DFT, which in a few left the potential's cell as it was.", "In our tests the cohesive energies of 22 transition metals missed by 0.4 eV per atom on average, and a compound carries its elements' errors in proportion.", "The states at the Fermi level are averaged over about 0.1 eV.", "A label such as Zr1 counts that element's sites, in the structure's order.", "The formation energy is relative to ω-Zr (lower in r²SCAN than its usual form), ferromagnetic fcc Co (lower in r²SCAN than its usual form) and ferromagnetic fcc Ni.", "Our list of phases has no other structure of this formula, so none was compared.", "r²SCAN puts the magnetic metals Cr, Fe and Co too low in energy beside many of their compounds, so one that has been made can seem unstable, most of all where that element is among its competing phases. In our tests, the formation energies of CoSb, Co₂P, Zr₂Co, HfCo₂, FeGe, FeSi and Cr₃Si lay about 0.1 to 0.2 eV per atom above measured ones, but those of Pt's alloys with Cr or Fe (CrPt₃, FePt, FePt₃ and Fe₃Pt) lay about as far below.", "r²SCAN can give a metal moments that are too large, or that the real one lacks, and can choose the wrong order."], "structure": {"cell": {"a": 4.542, "b": 6.406, "c": 13.625}, "sites": [["Zr", "4g", 0, 0.2503, 0], ["Zr", "8l", 0, 0.2494, 0.3335], ["Co", "2b", 0, 0.5, 0.5], ["Co", "4i", 0, 0, 0.1657], ["Co", "4j", 0.5, 0, 0.3334], ["Ni", "2c", 0.5, 0.5, 0]], "relaxed_in": "r²SCAN", "before_relaxation": {"source": "a calculated one from the Alexandria database", "space_group": "Immm", "cell": {"a": 4.529, "b": 6.355, "c": 13.543}, "sites": [["Zr", "4g", 0, 0.2492, 0], ["Zr", "8l", 0, 0.2503, 0.3327], ["Co", "2b", 0, 0.5, 0.5], ["Co", "4i", 0, 0, 0.1663], ["Co", "4j", 0.5, 0, 0.3314], ["Ni", "2c", 0.5, 0.5, 0]]}}, "values": {"formation_energy_eV_per_atom": -0.309, "energy_above_hull_meV_per_atom": 32, "cohesive_energy_eV_per_atom": 5.51, "band_gap_eV": 0.0, "states_at_fermi_level_per_eV_per_atom": 0.6, "unenhanced_sommerfeld_coefficient_mJ_per_K2_per_mol_of_atoms": 1.43, "density_g_per_cm3": 7.55, "volume_Å3_per_atom": 16.52, "magnetic_order": "ferrimagnetic", "kind_of_order_is_decided_in_this_method": true, "net_moment_μB_per_formula_unit": 3.91, "dimensions_of_bonding": 3, "is_polar": false, "nearest_neighbours_Å": {"Zr–Co": 2.77, "Zr–Ni": 2.77}, "neighbours": {"Zr1": "6 Co (2 at 2.77 and 4 at 2.78 Å), 2 Ni at 2.78 Å and 6 Zr (1 at 3.20 and 5 at 3.21 Å)", "Zr2": "1 Ni at 2.77 Å, 7 Co (6 at 2.78 and 1 at 2.79 Å) and 6 Zr (1 at 3.19 and 5 at 3.21 Å)", "Co1": "8 Zr at 2.78 Å, 4 Co at 3.20 Å and 2 Ni at 3.20 Å", "Co2": "8 Zr (2 at 2.77, 4 at 2.78 and 2 at 2.79 Å) and 6 Co (4 at 3.20 and 2 at 3.22 Å)", "Co3": "8 Zr at 2.78 Å, 4 Co (2 at 3.20 and 2 at 3.22 Å) and 2 Ni at 3.21 Å", "Ni": "8 Zr (4 at 2.77 and 4 at 2.78 Å) and 6 Co (2 at 3.20 and 4 at 3.21 Å)"}, "lowest_mixture_of_other_formulas": [{"formula": "ZrCo", "space_group": "Pm-3m", "share_of_atoms": 0.833, "formation_energy_eV_per_atom": -0.318, "structure_is_from": "the Materials Project"}, {"formula": "ZrNi", "space_group": "Cmcm", "share_of_atoms": 0.167, "formation_energy_eV_per_atom": -0.456, "structure_is_from": "the Materials Project"}], "energy_above_that_mixture_meV_per_atom": 32}, "run_times": {"relaxation_and_ground_state": ["The learned potential PET-OMat, first guess at the structure, which DFT may not use (12 atoms): 8 s on 4 vCPUs (Intel Xeon).", "r²SCAN single point, 22 runs (12 atoms): from 13 s (160 k-points, light settings) to 88 s (160 k-points, spin-polarised, light settings) on 4 vCPUs, summing to 13 min.", "r²SCAN single point, 22 runs (spin-polarised): from 11 s (12 atoms, 240 k-points, light settings) to 87 s (24 atoms, 120 k-points, light settings) on 16 vCPUs, summing to 14 min.", "r²SCAN relaxation, 3 runs (12 atoms, spin-polarised): from 22 s (192 k-points, 5 steps) to 36 s (480 k-points, 4 steps) on 16 vCPUs (AMD EPYC), summing to 81 s.", "r²SCAN single point with band energies (12 atoms, 480 k-points, bands at 194 k-points, spin-polarised): 40 s on 16 vCPUs (AMD EPYC).", "Together these used 5.1 vCPU-hours."]}}